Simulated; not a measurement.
{"property": "adsorption energy", "adsorbate": "F", "adsorbate_name": "fluorine atom", "adsorbate_formula": "F", "surface": "bare ZrN(100)", "series": ["Adsorption of single atoms on bare ZrN(100), changing the element", "Adsorption of the radicals CH3, NH2, OH and F on bare ZrN(100), changing the element", "Adsorption of F on the bare (100) faces of cubic nitrides and carbides, changing the compound"], "definition": "The energy of the slab with one adsorbate, less those of the relaxed clean slab and the free adsorbate, so that a negative one means binding. It has no zero-point, thermal or spin–orbit term.", "method": "Plane-wave PAW DFT, with a dipole correction and Gaussian smearing of 0.2 eV, extrapolated to none. r²SCAN+rVV10 relaxed the slabs at a cutoff of 570 eV with a shifted 2×2 mesh, and their energies are single points with a Γ-centred 3×3 mesh. rev-vdW-DF2, vdW-DF2 and RPBE each relaxed the lowest structure and its references again, with no search of its own (so a looser form may be lower in it) and with the slab scaled to its own lattice, at 510 eV (570 for vdW-DF2). The free adsorbate is in a box, at Γ with 0.01 eV of smearing. The DFT code's cutoffs are the middle of a smooth edge, and its single points have its search for lower electronic states. The slab's runs have no spin, and that with the adsorbate was tested for a magnetic state.", "slab": "The slab was cut from the bulk crystal, with 4 atomic layers. The lowest 2 are held at the bulk's places. Its cell has 52 Zr and 52 N, and one adsorbate on one side, which is 0.73 per nm².", "search": "The learned potential PET-MAD with D3 and another learned potential proposed poses from 128 starts and 8 further moves. DFT took a few steps in 3 trials, and went on to relax 1. The search didn't look for reactions with the surface or for sites beneath it, which may lie lower. Starts were put in contact, so a barrier may lie between the gas and a structure here.", "known_errors": "Against 5 measured energies of small molecules on RuO₂, IrO₂ and TiN, r²SCAN+rVV10 failed our check. It missed them by 0.47 eV on average (41% of their mean), mostly binding too strongly. The other methods' errors in the energies were 31% in rev-vdW-DF2, 17% in vdW-DF2 and 36% in RPBE. None of those adsorbates had F. Against the RPA on its own structures, on Cu, Ru, Mo and TiN, r²SCAN+rVV10 bound molecules more strongly by 0.42 eV on average (44%, in 38 cases), and atoms and radicals by 0.45 eV (12%, in 17). rev-vdW-DF2 did so by 21% and 13%. In 70 random cases, two searches that were at least as thorough as this one differed by over 0.05 eV in five (by up to 1.2 eV, or about 50%), and in a sixth only one of them found a minimum with the molecule whole. So a lower structure is missed in a few per cent or more. In 25 cases, 1.3 to 2 times the area moved the energy by 0.02 eV on average (1%), and 0.19 at most. On ten metallic faces two more held layers moved CO's and O's energies by 0.06 eV on average (2%), and by 0.13 at most.", "doubts": ["Some of these results are doubtful; see the notes after them."], "adsorption_energy_eV": {"r²SCAN+rVV10": -6.18, "rev-vdW-DF2": -6.13, "vdW-DF2": -6.16, "RPBE": -5.77}, "the_same_from_half_of_F2_eV": {"r²SCAN+rVV10": -5.32, "rev-vdW-DF2": -4.95, "vdW-DF2": -5.24, "RPBE": -4.79}, "in_r²SCAN+rVV10": {"geometry": {"about": "A bond here is a distance within 0.4 Å of the sum of two covalent radii, or 0.3 Å with H.", "binding": "It is bonded to 1 Zr of the surface.", "bonds_to_the_surface": {"adsorbate F to surface Zr (which had 5 N among its neighbours)": {"ang": [1.97], "bond_index_ICOBI": [0.73]}}, "height_of_its_lowest_F_over_the_outermost_N_and_Zr_ang": 2.17, "largest_move_in_the_slab_but_for_H_ang": {"Zr": 0.28}, "shortest_distance_to_its_periodic_images_ang": 11.67}, "parts_of_the_energy_eV": {"straining_the_slab": 0.47, "joining_the_two_in_those_shapes": -6.65}, "rVV10's_term_within_the_whole_eV": -0.02, "bader_charges_e": {"net_on_the_adsorbate's_atoms": -0.76, "at_its_closest_bonds_before_and_after": {"surface Zr (which had 5 N among its neighbours)": [1.99, 2.32]}}, "work_function_clean_and_covered_eV": [2.3, 2.7], "d_band_centre_of_the_clean_site_from_the_fermi_level_eV": {"Zr": 1.4}, "moments_muB": {"free_adsorbate": 1.0, "clean_slab": 0.0, "slab_with_the_adsorbate": 0.0, "of_which_on_the_adsorbate_by_hirshfeld": 0.0}, "vibrations": {"about": "Harmonic and unscaled. The slab is fixed but for atoms bonded to the adsorbate (unless 6.5 or more times as heavy as their partner), so some modes are partly the slab's. The zero-point change is with all of it fixed. The adsorbed list has only modes with over 12% of their kinetic energy on the adsorbate. Modes against the surface are rough, and those under 100 cm⁻¹ aren't listed.", "adsorbed_per_cm": [545], "change_of_zero_point_energy_on_adsorption_eV": 0.05}, "structure": {"about": "In Å, from the slab's nearest atom, with z along the outward normal.", "cell_ang": [[11.67, 0.0, 0.0], [0.0, 11.67, 0.0], [0.0, 0.0, 24.0]], "adsorbate": ["F 0.00 0.00 1.97"], "nearest_atoms_of_the_slab": ["Zr 0.00 0.00 0.00", "N 2.25 0.45 -0.19", "N -0.45 2.25 -0.19", "N 0.45 -2.25 -0.19", "N -2.25 -0.45 -0.19", "Zr 1.80 2.70 -0.28", "Zr 2.70 -1.80 -0.28", "Zr -2.70 1.80 -0.28", "Zr -1.80 -2.70 -0.28", "N 0.00 0.00 -2.40"]}}, "as_the_other_functionals_relaxed_it": {"rev-vdW-DF2": {"lattice_longer_by_percent": 0.0, "bond_from_its_F_to_Zr_ang": 1.98}, "vdW-DF2": {"lattice_longer_by_percent": 2.4, "bond_from_its_F_to_Zr_ang": 2.0}, "RPBE": {"lattice_longer_by_percent": 0.9, "bond_from_its_F_to_Zr_ang": 1.99}}, "orbital_levels_from_the_vacuum_eV": {"about": "An empty level within 1.2 eV of the vacuum is left out.", "r²SCAN+rVV10": {"free_adsorbate": {"highest_filled": -10.74, "lowest_empty": -8.07}}}, "notes_on_the_results": {"doubts": ["In r²SCAN+rVV10, the DFT code gave the warning density_in_vacuum for the slab with the adsorbate.", "In RPBE, the DFT code gave the warning density_in_vacuum for the slab with the adsorbate."]}, "runs_below": "They are those on the slab with its adsorbate, and any that ran out of memory. The references' had like inputs, and are left out with their warnings. The first steps were stopped after six on purpose, which the DFT code can call a failure.", "run_times": ["relaxations with a learned potential, and not DFT (105 atoms): 8 s on one shared H100.", "search for poses with the learned potential PET-MAD-S 1.6.0 and D3 (105 atoms): 522 s on 16 vCPUs (Intel Xeon).", "r²SCAN+rVV10 first steps from several poses in the DFT code (105 atoms): 955 s on 8 vCPUs (Intel Xeon).", "r²SCAN+rVV10 forces at displaced structures, for vibrations, in the DFT code (105 atoms): 1,132 s on 8 vCPUs (AMD EPYC).", "r²SCAN+rVV10 single point (105 atoms): 1,536 s on 16 vCPUs (AMD EPYC).", "rev-vdW-DF2 relaxation (105 atoms): 131 s on 8 vCPUs (AMD EPYC).", "rev-vdW-DF2 single point (105 atoms): 87 s on 16 vCPUs (AMD EPYC).", "vdW-DF2 relaxation (105 atoms): 155 s on 8 vCPUs (AMD EPYC).", "vdW-DF2 single point (105 atoms): 90 s on 16 vCPUs (AMD EPYC).", "RPBE relaxation (105 atoms): 71 s on 8 vCPUs (AMD EPYC).", "RPBE single point (105 atoms): 144 s on 16 vCPUs (AMD EPYC)."]}